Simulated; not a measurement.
{"formula": "UBr2Cl", "space_group": "Cmcm", "property": "electric field gradients and quadrupole couplings", "method": {"name": "r²SCAN+rVV10", "program": "dft", "known_error": "In our tests on 74 crystals, none a known magnet or with a U, 83 quadrupole couplings lay typically 10% from the measured ones, but small ones can be far off, and in four salts with nearly degenerate d orbitals Fe's Mössbauer splittings were mostly 1.6 to 3 times too large."}, "notes": ["The gradients are for atoms at rest. Vzz is the tensor's principal value of largest size. A coupling is the size of eQVzz/h, for the isotope's tabulated quadrupole moment Q (Stone, IAEA, INDC(NDS)-0833, 2021).", "Spin–orbit coupling is left out, which can move the gradients at and beside U. In our tests it moved some heavy elements' by next to nothing, and Bi's in Bi₂Se₃ by over half.", "The gradients are those of the magnetic state, whose order, uneven filling of the orbitals or slight distortion can give a site a gradient or an asymmetry that the structure's symmetry forbids. Where it makes a site's atoms differ, the largest is given. An NQR line leaves out the hyperfine field of that order, which would split it.", "The remaining notes are on the crystal's structure and ground state.", "A partly filled 5f shell has several states in r²SCAN, and a calculation can end in one that is up to 0.1 eV per atom above the lowest, with another gap and another ranking of the magnetic orders.", "The ground state's moments on uranium are the spins alone, without the orbital moments that spin–orbit coupling brings. The real moments on uranium, and their order, may be quite different, or they may vanish.", "r²SCAN puts the filled 5f levels of uranium too high and the empty ones too low, so the real gap may be much wider than r²SCAN's, as it was by 1.5 to 2 eV in our tests of three dioxides.", "With spin–orbit coupling a gap in r²SCAN+rVV10 is usually too narrow, so it needn't be nearer the real one than the gap without.", "r²SCAN+rVV10 can choose the wrong magnetic order, or give one to a crystal that really has none."], "caution": "Some of these results are doubtful; see the notes after them.", "values": {"sites": {"U": {"Vzz_1e21_V_per_m2": null}, "Br": {"Vzz_1e21_V_per_m2": -6.68, "asymmetry": 0.82, "isotope": "79Br", "quadrupole_coupling_size_MHz": 49.8, "highest_NQR_line_MHz": 27.5}, "Cl": {"Vzz_1e21_V_per_m2": -5.32, "asymmetry": 0.02, "Vzz_axis": "along c", "isotope": "35Cl", "quadrupole_coupling_size_MHz": 10.5, "highest_NQR_line_MHz": 5.25}}}, "structure": {"cell": {"a": 4.071, "b": 12.448, "c": 9.111}, "sites": [["U", "4c", 0, 0.24, 0.25], ["Br", "8f", 0, 0.14, 0.5634], ["Cl", "4c", 0, 0.5892, 0.25]], "relaxed_in": "r²SCAN+rVV10", "starting_structure": "a calculated one from the Open Quantum Materials Database"}, "ground_state": {"method": "r²SCAN+rVV10", "program": "dft", "energy_above_hull_meV_per_atom": 10, "magnetic_order": "ferromagnetic", "kind_of_order_is_decided_in_this_method": false}, "notes_on_the_results": {"notes": ["In 10²¹ V/m², Vzz comes out as −13.7 (asymmetry 0.78) at U. That isn't given as a value, since the f shell may be partly filled, and this calculation can't be relied on for which of its orbitals are filled.", "By Löwdin's projections, Cl's p orbital along the axis of Vzz holds 1.85 electrons, and the two across it 1.76 each on average. These counts move charge from anions to cations, so they compare only between sites with like neighbours, and to about 0.03 electron. In our tests an imbalance of under 0.2 electron followed the gradient poorly.", "Where the asymmetry is near 1, Vzz's sign and axis say little.", "The remaining notes are on the crystal's structure and ground state.", "The magnetic order is undecided, since the lowest states are too close to rank with confidence.", "The gap depends on the order: in r²SCAN+rVV10 and on the same k-points, another state, with opposed spins and no net moment, has a gap that is 0.16 eV wider."]}, "run_times": {"this_property": ["r²SCAN+rVV10 single point with electric field gradients (8 atoms, 160 k-points, spin-polarised): 2.3 min on 4 vCPUs (Intel Xeon).", "r²SCAN+rVV10 single point (8 atoms, 160 k-points, spin-polarised): 3.3 min on 4 vCPUs (Intel Xeon).", "Together these used 22 vCPU-minutes."]}}